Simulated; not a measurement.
{"formula": "Hf2TiS6", "space_group": "C2/m", "property": "point defect", "of": {"defect": "interstitial Ti"}, "method": {"name": "r²SCAN+rVV10 supercell at one k-point, searched from several starting structures in PBEsol, corrected for its size, and set against HSE06's band edges", "program": "VASP 6.6.1, with our DFT code for the band edges and the permittivity, our DFT code for the search for higher spins, and pydefect 0.10.1 for the correction"}, "caution": "Some of these results are doubtful; see the notes after them.", "structure": {"cell": {"a": 13.21, "b": 3.564, "c": 8.495, "beta": 105.65}, "sites": [["Hf", "4i", 0.3342, 0, 0.6719], ["Ti", "2a", 0, 0, 0], ["S", "4i", 0.0262, 0, 0.2949], ["S", "4i", 0.306, 0, 0.3623], ["S", "4i", 0.3689, 0, 0.9778]], "relaxed_in": "r²SCAN+rVV10", "starting_structure": "a calculated one from the Alexandria database"}, "values": {"host_band_gap_eV": 1.31, "stable_charges": [4, 3, 2, 1, 0], "further_charges_may_be_stable": true, "transition_levels": [{"charges": "+4/+3", "above_valence_band_eV": 1.23, "below_conduction_band_eV": 0.08, "kind": "shallow donor"}, {"charges": "+3/+2", "above_valence_band_eV": 1.26, "below_conduction_band_eV": 0.04, "kind": "shallow donor"}, {"charges": "+2/+1", "above_valence_band_eV": 1.29, "below_conduction_band_eV": 0.02, "kind": "shallow donor"}, {"charges": "+1/0", "above_valence_band_eV": 1.3, "below_conduction_band_eV": 0.0, "kind": "shallow donor"}], "formation_energy_with_fermi_level_at_valence_band_top_eV": {"+4": null, "+3": null, "+2": null, "+1": null, "0": null}, "formation_energy_with_fermi_level_in_mid_gap_eV": null, "growth_for_these_energies": {"favours_the_defect": "most", "chemical_potentials_from_elements_at_0_K_eV": {"Ti": -3.1}, "in_equilibrium_with": ["the phases into which the crystal would decompose, in its place", "solid TiS₂ from the Materials Project", "solid Ti₁₃S₂₄ from the Materials Project"]}, "opposite_growth": {"chemical_potentials_from_elements_at_0_K_eV": {"Ti": -4.24}, "in_equilibrium_with": ["the phases into which the crystal would decompose, in its place", "solid HfS₂ from the Materials Project", "solid TiS₂ from the Materials Project", "solid HfS₃ from the Materials Project"], "adds_to_formation_energy_eV": 1.13}}, "ground_state": {"method": "r²SCAN+rVV10", "program": "our DFT code", "energy_above_hull_meV_per_atom": 14, "magnetic_order": "none"}, "notes_on_the_results": {"notes": ["Charges from +4 to +2 were calculated, in a supercell of 54 atoms whose images lie 10.7 Å apart. There, at one mean-value k-point, away from Γ, VASP relaxed nine defect structures with PBEsol, and then, with r²SCAN+rVV10, the best at each charge that the defect held. A relaxation stops, often at its first step in the second functional, once it is predicted to gain under 4 meV more in the first or 8 meV in the second, and that gain is counted. One that runs out of steps may have up to 50 meV left. The size correction (after Kumagai and Oba) uses a static permittivity of 6 to over 200 by axis.", "Aligned by the mean electrostatic potential, HSE06's valence-band top lies 0.28 eV below r²SCAN+rVV10's, and its conduction-band bottom 0.31 eV above r²SCAN+rVV10's, whose gap is 0.71 eV with the supercell's settings. These values leave out spin–orbit coupling, which hardly changes the ground state's gap. Unless it is said below, a deep level stays put while those edges move, so its depth changes by that edge's shift.", "The level (+4/+3) is shallow: no deeper state of its electron was found by a search that began in PBEsol, and a hydrogen-like model with a calculated band mass of 0.8 free-electron masses binds it by roughly 0.08 eV. The level (+3/+2) is shallow: no deeper state of its electron was found by a search that began in PBEsol, and a hydrogen-like model with a calculated band mass of 0.8 free-electron masses binds it by roughly 0.045 eV. The level (+2/+1) is shallow: no supercell had that charge, and a hydrogen-like model with a calculated band mass of 0.8 free-electron masses binds it by roughly 0.02 eV. The level (+1/0) is shallow: no supercell had that charge, and a hydrogen-like model with a calculated band mass of 0.8 free-electron masses binds it by under 0.01 eV.", "At a charge of +4, it has 6 S at 2.37 to 2.50 Å.", "These energies put the crystal 14 meV per atom above its competing phases of other formulas, which is within the functional's error, so it is taken as level with them, which narrows the chemical potentials' range or fixes them. From its element at 0 K, whatever else that would form, it costs 3.10 eV less.", "Where a closed shell's last filled and first empty orbitals lay close in energy and were at least partly localised, our DFT code relaxed it in r²SCAN+rVV10 both without spin and as a triplet. For the charge of +2, where they lay 0.30 eV apart, the triplet was then relaxed in VASP too, and there it lies 0.03 eV lower than the closed shell, and so takes its place. So the spin at +2 is unsure in r²SCAN+rVV10. No state with opposed spins and no net moment was sought.", "Where Ti has a partly filled d or f shell, its levels are less sure, since r²SCAN misplaces such a shell. No run was made at a charge of +1 and 0, so a deeper state there isn't ruled out. No run was made at a negative charge, since the search stops where PBEsol shows no level of the defect's own for more electrons, so such a state isn't ruled out.", "With the Fermi level near enough to the valence-band top its energy is below zero, so it would form until it had pushed the Fermi level back.", "Each charge's spin was chosen at a k-point that splits degenerate levels, and in PBEsol unless another came close there or a triplet was run as above, so a higher one may be the true one. Only its likeliest places were calculated, so a lower one may have been missed. Only the nearest neighbours are listed, so longer bonds may be left out.", "At one or more charges, the potentials at the distant atoms, on which the correction for the supercell's size is aligned, disagree among themselves. So that correction is unusually uncertain there, and the values that it's likeliest to spoil aren't given.", "The remaining notes are on the crystal's structure and ground state.", "At its size, the gap in r²SCAN+rVV10 is typically 20 to 40% too narrow, by our tests, and can be under half the real one."], "on_the_method": {"known_error": "This sort of defect wasn't checked systematically, but donors' levels deeper than 0.1 eV were 0.4 eV from measured ones on average, and anion vacancies' 0.6 eV; formation energies were 0.5 eV off for Schottky and Frenkel pairs, nearly all in halides, and a like calculation of neutral oxygen vacancies was 0.8 eV off."}}, "run_times": {"this_property": ["Our DFT code, r²SCAN single point, 2 runs (9 atoms): 7 s (60 k-points) and 16 s (225 k-points) on 4 vCPUs (AMD EPYC).", "Our DFT code, r²SCAN single point with band energies (9 atoms, 120 k-points, bands at 206 k-points): 10 s on 16 vCPUs (AMD EPYC).", "Our DFT code, r²SCAN single point with band energies (9 atoms, 120 k-points, bands at 52 k-points): 15 s on 4 vCPUs (AMD EPYC).", "Our DFT code, HSE06 single point with band energies (9 atoms, 96 k-points, bands at 8 k-points): 60 min on 16 vCPUs (AMD EPYC).", "Our DFT code, r²SCAN single point with band energies (9 atoms, 135 k-points, bands at 4 k-points): 9 s on 4 vCPUs (AMD EPYC).", "Our DFT code, r²SCAN DFPT Γ-point phonons, permittivity and Born charges with their ground state (9 atoms, 225 k-points, further k-points of its own for the field's response): 67 s on 16 vCPUs (AMD EPYC).", "Our DFT code, r²SCAN DFPT Γ-point phonons with their ground state (9 atoms, 960 k-points): 1.7 min on 16 vCPUs (AMD EPYC).", "pydefect, finite-size charge corrections, 19 runs: 2 to 6 s each on 4 vCPUs, summing to 63 s.", "Our DFT code, r²SCAN+rVV10 relaxation of a supercell's atoms, to compare its spins, 2 runs (55 atoms, 1 k-point): 34 s (2 steps) and 7.1 min (spin-polarised, 4 steps) on 4 vCPUs (Intel Xeon).", "Its runs, timed or not, include those on the perfect crystal, and any on an element, but not those behind its hull of competing phases."]}}